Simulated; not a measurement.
{"formula": "Zn12InGa7", "space_group": "R-3m", "property": "electric field gradients and quadrupole couplings", "method": {"name": "r²SCAN", "program": "dft", "known_error": "In our tests on 74 crystals, 83 quadrupole couplings of various elements lay typically 10% from the measured ones, and within 25% four times in five, though small ones can be far off."}, "notes": ["The gradients are for atoms at rest. Vzz is the tensor's principal value of largest size. A coupling is the size of eQVzz/h, for the isotope's tabulated quadrupole moment Q (Stone, IAEA, INDC(NDS)-0833, 2021). A site's number counts its element's sites in the structure's order.", "Spin–orbit coupling is left out, which can move the gradients at and beside In. In our tests it moved some heavy elements' by next to nothing, and Bi's in Bi₂Se₃ by over half."], "caution": "Some of these results are doubtful; see the notes after them.", "structure": {"cell": {"a": 13.71, "c": 6.283}, "sites": [["Zn", "18f", 0.2628, 0, 0], ["Zn", "18h", 0.1131, 0.8869, 0.2827], ["In", "3a", 0, 0, 0], ["Ga", "3b", 0, 0, 0.5], ["Ga", "18h", 0.1137, 0.8863, 0.6912]], "relaxed_in": "r²SCAN", "starting_structure": "a calculated one from the Alexandria database"}, "values": {"sites": {"Zn1": {"Vzz_1e21_V_per_m2": -3.39, "asymmetry": 0.37, "isotope": "67Zn", "quadrupole_coupling_size_MHz": 9.99, "highest_NQR_line_MHz": 2.92}, "Zn2": {"Vzz_1e21_V_per_m2": 1.62, "asymmetry": 0.14, "isotope": "67Zn", "quadrupole_coupling_size_MHz": 4.77, "highest_NQR_line_MHz": 1.43}, "In": {"Vzz_1e21_V_per_m2": -4.45, "asymmetry": 0.0, "isotope": "115In", "quadrupole_coupling_size_MHz": 83.1, "highest_NQR_line_MHz": 13.9}, "Ga1": {"Vzz_1e21_V_per_m2": -0.03}, "Ga2": {"Vzz_1e21_V_per_m2": 3.25, "asymmetry": 0.03, "Vzz_axis": "at 82° to its shortest bond (to Zn)", "isotope": "69Ga", "quadrupole_coupling_size_MHz": 13.4, "highest_NQR_line_MHz": 6.71}}}, "ground_state": {"method": "r²SCAN", "program": "dft", "energy_above_hull_meV_per_atom": 139, "magnetic_order": "none"}, "notes_on_the_results": {"notes": ["By Löwdin's projections, Ga1's p orbital along the axis of Vzz holds 0.67 electrons, and the two across it 0.67 each on average; Ga2's p orbital along the axis of Vzz holds 0.82 electrons, and the two across it 1.02 each on average. These counts move charge from anions to cations, so they compare only between sites with like neighbours, and to about 0.03 electron. In our tests an imbalance of under 0.2 electron followed the gradient poorly.", "At Zn1, Zn2 and In, a coarser mesh of k-points may change the gradient by up to a quarter, or by 0.04 × 10²¹ V/m² where it is small.", "At Ga1 the asymmetry comes out as 0.00, with Vzz along c (towards a neighbouring In), and 69Ga's coupling and highest NQR line as 0.116 and 0.058 MHz. Only Vzz is given as a value, and it shows only that the gradient is near zero, since in a metal so small a one may be mostly the k-mesh's noise."]}, "run_times": {"this_property": ["r²SCAN single point with electric field gradients, 2 runs (20 atoms): 18 s (392 k-points) and 30 s (640 k-points) on 16 vCPUs (Intel Xeon).", "r²SCAN single point (20 atoms, 392 k-points): 30 s on 16 vCPUs (Intel Xeon).", "Together these used 21 vCPU-minutes."]}}